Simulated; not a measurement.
{"formula": "LaAcBiN", "space_group": "P4/nmm", "property": "Bader charges", "method": {"name": "r²SCAN+rVV10, with Bader's analysis of the density", "program": "our DFT code", "known_error": "In our tests on over 100 crystals, our DFT code's and VASP's mean charges of an element differed by 0.01 e in the median, and by about 0.3 e at most, in perchlorates, where our DFT code's match a calculation with all the electrons."}, "notes": ["A Bader charge is not an oxidation state: in a salt it's usually smaller, and in an alloy it also counts how the atoms share the space.", "Our own script averages the atoms' charges, and gives any maximum of the density on a bond between two like atoms of a non-metal or metalloid to those atoms.", "The values leave out spin–orbit coupling.", "The remaining notes are on the crystal's structure and ground state.", "Without spin–orbit coupling, the gap in r²SCAN+rVV10 of a compound of Pb, Bi or Po can be far wider than the real one, as it is in PbTe and Bi₂Te₃.", "With spin–orbit coupling a gap in r²SCAN+rVV10 is usually too narrow, so it needn't be nearer the real one than the gap without."], "values": {"mean_charges_e": {"La": 1.75, "Ac": 1.77, "Bi": -1.7, "N": -1.82}, "mean_basin_volumes_Å3": {"La": 21.1, "Ac": 28.6, "Bi": 50.1, "N": 16.2}}, "structure": {"origin_choice": 2, "cell": {"a": 4.87, "c": 9.785}, "sites": [["La", "2a", 0.75, 0.25, 0], ["Ac", "2c", 0.25, 0.25, 0.3271], ["Bi", "2c", 0.25, 0.25, 0.7036], ["N", "2c", 0.25, 0.25, 0.0813]], "relaxed_in": "r²SCAN+rVV10", "starting_structure": "a calculated one from the Alexandria database"}, "ground_state": {"method": "r²SCAN+rVV10", "program": "our DFT code", "energy_above_hull_meV_per_atom": 0, "magnetic_order": "none"}, "notes_on_the_results": {"notes": ["The remaining notes are on the crystal's structure and ground state.", "Spin–orbit coupling takes the ground state's density of states at the Fermi level from 0.00 to 0.05 per eV per atom."]}, "run_times": {"this_property": ["Our DFT code, r²SCAN+rVV10 single point with Bader charges (8 atoms, 384 k-points): 41 s on 4 vCPUs (Intel Xeon)."]}}